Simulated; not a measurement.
{"formula": "K2PuBr6", "space_group": "C2/m", "property": "electric field gradients and quadrupole couplings", "method": {"name": "r²SCAN+U (U = 1 eV on Pu)", "program": "dft", "known_error": "In our tests on 74 crystals, none a known magnet or with a U, 83 quadrupole couplings lay typically 10% from the measured ones, but small ones can be far off, and in four salts with nearly degenerate d orbitals Fe's Mössbauer splittings were mostly 1.6 to 3 times too large."}, "notes": ["The gradients are for atoms at rest. Vzz is the tensor's principal value of largest size. A coupling is the size of eQVzz/h, for the isotope's tabulated quadrupole moment Q (Stone, IAEA, INDC(NDS)-0833, 2021). A site's number counts its element's sites in the structure's order.", "Spin–orbit coupling is left out, which can move the gradients at and beside Pu. In our tests it moved some heavy elements' by next to nothing, and Bi's in Bi₂Se₃ by over half.", "The gradients are those of the magnetic state, whose order, uneven filling of the orbitals or slight distortion can give a site a gradient or an asymmetry that the structure's symmetry forbids. Where it makes a site's atoms differ, the largest is given. An NQR line leaves out the hyperfine field of that order, which would split it.", "The remaining notes are on the crystal's structure and ground state.", "r²SCAN+U can choose the wrong magnetic order, or give one to a crystal that really has none."], "caution": "The crystal's structure or ground state is in some doubt; see the notes after the results.", "structure": {"cell": {"a": 13.157, "b": 7.59, "c": 7.815, "beta": 123.87}, "sites": [["K", "4i", 0.2367, 0, 0.7181], ["Pu", "2a", 0, 0, 0], ["Br", "4i", 0.2465, 0, 0.1523], ["Br", "8j", 0.0503, 0.2498, 0.2948]], "relaxed_in": "r²SCAN+U (U = 1 eV on Pu)", "starting_structure": "a calculated one, made by putting other elements into a structure from the Materials Project or the Crystallography Open Database and relaxing it with the learned potential PET-OMat"}, "values": {"sites": {"K": {"Vzz_1e21_V_per_m2": -0.61, "asymmetry": 0.4, "isotope": "39K", "quadrupole_coupling_size_MHz": 0.895, "highest_NQR_line_MHz": 0.459}, "Pu": {"Vzz_1e21_V_per_m2": null}, "Br1": {"Vzz_1e21_V_per_m2": 10.4, "asymmetry": 0.01, "Vzz_axis": "at 13° to its shortest bond (to Pu)", "isotope": "79Br", "quadrupole_coupling_size_MHz": 77.4, "highest_NQR_line_MHz": 38.7}, "Br2": {"Vzz_1e21_V_per_m2": 9.85, "asymmetry": 0.11, "Vzz_axis": "towards a neighbouring Pu", "isotope": "79Br", "quadrupole_coupling_size_MHz": 73.5, "highest_NQR_line_MHz": 36.8}}}, "ground_state": {"method": "r²SCAN+U", "program": "dft", "energy_above_hull_meV_per_atom": 13, "magnetic_order": "antiferromagnetic"}, "notes_on_the_results": {"notes": ["In 10²¹ V/m², Vzz comes out as −25.7 (asymmetry 0.12) at Pu. That isn't given as a value, since the f shell may be partly filled, and this calculation can't be relied on for which of its orbitals are filled.", "By Löwdin's projections, Br1's p orbital along the axis of Vzz holds 1.72 electrons, and the two across it 1.84 each on average; Br2's p orbital along the axis of Vzz holds 1.72 electrons, and the two across it 1.84 each on average. These counts move charge from anions to cations, so they compare only between sites with like neighbours, and to about 0.03 electron. In our tests an imbalance of under 0.2 electron followed the gradient poorly.", "The remaining notes are on the crystal's structure and ground state.", "The crystal lies 13 meV per atom above another structure of this formula, one from Alexandria in space group P2_1/c.", "The ground state's moments on plutonium are the spins alone, without the orbital moments that spin–orbit coupling brings. The real moments on plutonium, and their order, may be quite different, or they may vanish.", "The spins lie 7.6 Å or more apart and hardly couple, so they would be paramagnetic at all but the lowest temperatures.", "The electrons with a U may settle in several states, and this is the lowest that a search found in this cell."]}, "run_times": {"this_property": ["r²SCAN+U single point with electric field gradients (18 atoms, 64 k-points, spin-polarised): 42 s on 16 vCPUs (Intel Xeon).", "r²SCAN+U single point (18 atoms, 64 k-points, spin-polarised): 56 s on 16 vCPUs (Intel Xeon).", "Together these used 26 vCPU-minutes."]}}